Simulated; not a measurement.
{"formula": "SrCaSi", "space_group": "Pnma", "property": "point defect", "of": {"defect": "B on Si's site"}, "method": {"name": "r²SCAN supercell at one k-point, searched from several starting structures in PBEsol, corrected for its size, and set against HSE06's band edges", "program": "VASP 6.6.1, with our DFT code for the band edges and the permittivity, and pydefect 0.10.1 for the correction", "known_error": "Twenty-four acceptors' levels were 0.26 eV from measured ones on average, and mostly too deep; formation energies were 0.5 eV off for Schottky and Frenkel pairs, nearly all in halides, and a like calculation of neutral oxygen vacancies was 0.8 eV off."}, "notes": ["Charges from +3 to −1 were calculated, in a supercell of 48 atoms whose images lie 12.2 Å apart. There, at one mean-value k-point, away from Γ, VASP relaxed 17 defect structures with PBEsol, and then, with r²SCAN, the best at each charge that the defect held. A relaxation stops, often at its first step in the second functional, once it is predicted to gain under 4 meV more in the first or 8 meV in the second, and that gain is counted. One that runs out of steps may have up to 50 meV left. The size correction (after Kumagai and Oba) uses a static permittivity of 23 to 26 by axis."], "caution": "Some of these results are doubtful; see the notes after them.", "structure": {"cell": {"a": 8.098, "b": 4.933, "c": 9.097}, "sites": [["Sr", "4c", 0.0222, 0.25, 0.1794], ["Ca", "4c", 0.1475, 0.25, 0.5744], ["Si", "4c", 0.2681, 0.25, 0.895]], "relaxed_in": "r²SCAN", "starting_structure": "a measured one from the Crystallography Open Database"}, "values": {"host_band_gap_eV": 0.86, "stable_charges": [2, 0, -1], "further_charges_may_be_stable": true, "transition_levels": [{"charges": "+2/0", "above_valence_band_eV": 0.26, "below_conduction_band_eV": 0.59}, {"charges": "0/-1", "above_valence_band_eV": 0.67, "below_conduction_band_eV": 0.19}], "formation_energy_with_fermi_level_at_valence_band_top_eV": {"+3": 1.71, "+2": 1.53, "+1": 1.86, "0": 2.06, "-1": 2.72}, "formation_energy_with_fermi_level_in_mid_gap_eV": 2.06, "growth_for_these_energies": {"favours_the_defect": "most", "chemical_potentials_from_elements_at_0_K_eV": {"B": -0.61, "Si": -1.64}, "in_equilibrium_with": ["elemental Ca", "elemental Sr", "solid SrB₆ from the Materials Project"]}, "unpaired_electrons": {"+2": 1, "0": 1, "-1": 0}, "capture_of_a_carrier": {"charge_before": -1, "captures": "hole", "zero_phonon_line_eV": 0.66, "relaxation_energy_eV": 0.16, "mean_phonon_energy_meV": 23, "huang_rhys_factor": 7.3, "classical_barrier_to_nonradiative_capture_eV": 0.38, "emission_peak_if_radiative_eV": 0.5, "emission_width_at_300_K_eV": 0.22}}, "ground_state": {"method": "r²SCAN", "program": "our DFT code", "energy_above_hull_meV_per_atom": 0, "magnetic_order": "none"}, "notes_on_the_results": {"notes": ["Aligned by the mean electrostatic potential, HSE06's valence-band top lies 0.15 eV below r²SCAN's, and its conduction-band bottom 0.01 eV above r²SCAN's, whose gap is 0.69 eV with the supercell's settings. Unless it is said below, a deep level stays put while those edges move, so its depth changes by that edge's shift.", "The level (+2/0) takes more than one electron at once, but there the charge +1 lies 0.06 eV higher, so near that a negative U isn't shown.", "At a charge of −1, it has 4 Ca at 2.79 to 2.91 Å and 5 Sr at 3.03 to 3.75 Å, where Si had 4 Ca at 3.04 to 3.09 Å and 5 Sr at 3.26 to 3.58 Å. At a charge of 0, with one unpaired electron and 58% of the atoms' spin on one B, it has 4 Ca at 2.81 to 2.98 Å and 5 Sr at 3.05 to 3.75 Å, where Si had 4 Ca at 3.04 to 3.09 Å and 5 Sr at 3.26 to 3.58 Å. At a charge of +2, with one unpaired electron and 36% of the atoms' spin on one B, it has 1 Si at 1.94 Å, 2 Sr at 2.79 Å and 2 Ca at 2.83 to 2.87 Å, where Si had 4 Ca at 3.04 to 3.09 Å and 5 Sr at 3.26 to 3.58 Å (of which 3 Sr are now 5.59 Å away and 2 Ca are now 5.05 Å away), and lies 3.3 Å off the site.", "At a charge of −1 the defect can capture a hole from the valence-band top, which frees 0.66 eV. The atoms then move, by 1.4 amu^½ Å in mass-weighted distance, and give 0.16 eV to phonons, so the emission peaks at 0.50 eV. Of that relaxation, 0.08 eV is the correction for the cell's size, mostly for the ions' polarisation beyond it. The motion and its forces are only those within the cell. By the forces that set off that motion, the phonons' mean energy is 23 meV, and so the Huang–Rhys factor is 7.3. That makes the band 0.14 eV wide at half its height in the cold, and 0.22 eV at 300 K. The two states' parabolas cross 0.38 eV up, which is the classical barrier to capture without light. Any error in HSE06's gap passes into these energies. Stiff modes rule the phonons' mean energy, so the Huang–Rhys factor is a lower bound. In our tests in GaN, this method's emission peaks were 0.15 to 0.9 eV too low.", "That near the valence-band top, and at so high a charge, (+2/0) may not lie in the gap at all, given the error of the correction for the cell's size.", "At a charge of +3, where it isn't stable, the last carriers may be the band's own, which only so small a cell holds near the defect. At a charge of +2 it has moved so far that it is really an interstitial beside a vacancy. Only the nearest neighbours are listed, so longer bonds may be left out.", "The remaining notes are on the crystal's structure and ground state.", "At its size, the gap in r²SCAN is typically 20 to 40% too narrow, by our tests, and can be under half the real one."]}, "run_times": {"this_property": ["Our DFT code, r²SCAN single point (12 atoms, 45 k-points): 8 s on 4 vCPUs (AMD EPYC).", "Our DFT code, HSE06 single point with band energies (12 atoms, 54 k-points, bands at 3 k-points): 2.5 min on 16 vCPUs (AMD EPYC).", "Our DFT code, r²SCAN single point with band energies (12 atoms, 54 k-points, bands at 4 k-points): 9 s on 4 vCPUs (AMD EPYC).", "Our DFT code, r²SCAN DFPT Γ-point phonons, permittivity and Born charges with their ground state (12 atoms, 108 k-points, 500-point k-mesh for the density and further k-points of its own for the field's response): 2.3 min on 16 vCPUs (AMD EPYC).", "pydefect, finite-size charge corrections, 20 runs: 2 to 3 s each on 4 vCPUs (AMD EPYC), summing to 48 s.", "Its runs, timed or not, include those on the perfect crystal, and any on an element, but not those behind its hull of competing phases."]}}